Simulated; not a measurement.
{"formula": "CsCuZrSe3", "space_group": "Cmcm", "property": "Seebeck coefficient against doping and temperature", "of": {"carriers": "holes"}, "method": {"name": "Boltzmann equation at a constant relaxation time, on r²SCAN's bands with spin–orbit coupling and without rVV10", "program": "The DFT code and BoltzTraP2 26.3.1", "known_error": "In our tests on 18 doped crystals with gaps under 1 eV in r²SCAN, it missed 76 measured coefficients by 24 μV/K in the median, and nine in ten by under 100. Our checks add no k-points between the lines that a note describes, so a value can occasionally be off by several times what they show, above all where many bands cross near an edge, as in a supercell."}, "notes": ["The undoped values hang on the gap, and the coefficient above all on the assumption that electrons and holes have the same relaxation time. At 300 K they hold only for a perfect crystal, since a real one's defects can outnumber so few carriers.", "Each mass is that of one parabolic band with as many holes and the same conductivity or Seebeck coefficient. Those are of the holes alone, and count the undoped crystal's own among them.", "While one sign of carrier conducts, the coefficient depends on how the relaxation time changes with energy, and not on its length. The second set of values has scattering in proportion to the density of states, which in doped crystals missed measurements by more, nearly always falling short, and sometimes had the wrong sign.", "The highest power factor is sought among the dopings of 10¹⁷ to 10²¹ per cm³ that give the coefficient the carriers' own sign, and leave the Fermi level within 0.5 eV of the gap.", "Doping only moves the Fermi level in the static crystal's bands, which is crude at 10²¹ per cm³. Phonon drag and polarons are left out, and whether the crystal can be so doped or so heated isn't calculated.", "The remaining notes are on the crystal's structure and ground state.", "r²SCAN+rVV10 puts Cu's and Ag's filled d levels too high, so such a compound's gap is typically 0.6 to 1.1 eV too narrow, and can close."], "caution": "Some of these results are doubtful; see the notes after them.", "structure": {"cell": {"a": 3.902, "b": 15.871, "c": 10.21}, "sites": [["Cs", "4c", 0, 0.2556, 0.25], ["Cu", "4c", 0, 0.534, 0.25], ["Zr", "4a", 0, 0, 0], ["Se", "4c", 0, 0.9418, 0.25], ["Se", "8f", 0, 0.3854, 0.5511]], "relaxed_in": "r²SCAN+rVV10", "starting_structure": "a measured one from the Crystallography Open Database"}, "values": {"net_doping_per_cm3": [1e+18, 1e+19, 1e+20, 1e+21], "seebeck_coefficient_microvolt_per_K": {"300 K": [463, 270, 101, 27], "600 K": [228, 339, 161, 48], "900 K": [27, 161, 199, 67]}, "seebeck_coefficient_with_scattering_by_density_of_states_microvolt_per_K": {"300 K": [403, 214, 75, null], "600 K": [384, 302, 127, -2], "900 K": [216, 252, 160, 7]}, "seebeck_coefficient_by_axis_microvolt_per_K": {"a": {"300 K": [465, 271, 102, 17], "600 K": [152, 335, 160, 34], "900 K": [-51, 100, 191, 52]}, "b": {"300 K": [409, 213, 40, 46], "600 K": [172, 275, 102, 63], "900 K": [12, 124, 156, 86]}, "c": {"300 K": [464, 271, 102, null], "600 K": [487, 352, 167, null], "900 K": [372, 355, 218, null]}}, "conductivity_over_relaxation_time_1e18_per_ohm_m_s": {"300 K": [0.062, 0.61, 5.4, 30], "600 K": [0.12, 0.54, 4.9, 30], "900 K": [0.78, 0.93, 4.4, 29]}, "conductivity_over_relaxation_time_by_axis_1e18_per_ohm_m_s": {"a": {"300 K": [0.13, 1.3, 11, 56], "600 K": [0.27, 1.1, 10, 54], "900 K": [1.9, 2.1, 9.1, 52]}, "b": {"300 K": [0.004, 0.037, 0.18, 0.75], "600 K": [0.0048, 0.02, 0.13, 0.66], "900 K": [0.023, 0.027, 0.11, 0.6]}, "c": {"300 K": [0.053, 0.52, 4.7, 35], "600 K": [0.08, 0.46, 4.3, 35], "900 K": [0.43, 0.66, 4.0, 33]}}, "undoped_seebeck_coefficient_microvolt_per_K": {"300 K": 150, "600 K": 42, "900 K": 9}, "undoped_seebeck_coefficient_with_scattering_by_density_of_states_microvolt_per_K": {"300 K": 669, "600 K": 336, "900 K": 208}, "undoped_seebeck_coefficient_by_axis_microvolt_per_K": {"a": {"300 K": -7, "600 K": -57, "900 K": -71}, "b": {"300 K": -23, "600 K": 5, "900 K": -4}, "c": {"300 K": 859, "600 K": 500, "900 K": 373}}, "undoped_conductivity_over_relaxation_time_1e18_per_ohm_m_s": {"300 K": 0.00034, "600 K": 0.1, "900 K": 0.78}, "undoped_conductivity_over_relaxation_time_by_axis_1e18_per_ohm_m_s": {"a": {"300 K": 0.00081, "600 K": 0.24, "900 K": 1.9}, "b": {"300 K": 2.6e-05, "600 K": 0.0042, "900 K": 0.023}, "c": {"300 K": 0.00018, "600 K": 0.053, "900 K": 0.41}}, "undoped_carriers_of_each_sign_per_cm3": {"300 K": 3300000000000000.0, "600 K": 1.1e+18, "900 K": 9.6e+18}, "fermi_level_below_the_valence_band_top_eV": {"300 K": [-0.07, -0.01, 0.09, 0.4], "600 K": [-0.18, -0.08, 0.06, 0.38], "900 K": [-0.18, -0.14, 0.02, 0.36]}, "conductivity_mass_in_electron_masses": {"300 K": [0.45, 0.46, 0.52, 0.93], "600 K": [0.53, 0.53, 0.58, 0.94], "900 K": [0.61, 0.61, 0.65, 0.99]}, "seebeck_mass_in_electron_masses": {"300 K": [0.79, 0.8, 0.79, null], "600 K": [0.76, 0.76, 0.73, 0.81], "900 K": [0.73, 0.73, 0.72, 0.76]}, "highest_power_factor_over_relaxation_time_1e10_W_per_m_K2_s": {"300 K": 6.3, "600 K": 13, "900 K": 19}, "doping_at_that_power_factor_per_cm3": {"300 K": 5e+19, "600 K": 9e+19, "900 K": 2e+20}, "seebeck_coefficient_at_that_power_factor_microvolt_per_K": {"300 K": 150, "600 K": 167, "900 K": 159}, "gap_of_these_bands_eV": 0.48}, "ground_state": {"method": "r²SCAN+rVV10", "program": "dft", "energy_above_hull_meV_per_atom": 0, "magnetic_order": "none"}, "notes_on_the_results": {"notes": ["The undoped crystal's own electrons and holes change the coefficient by 10 μV/K or more up to 10¹⁹ per cm³ at 600 K and up to 10¹⁹ at 900 K, and the second set's often at heavier doping and lower temperature too. Those values hang on the gap, and on giving electrons and holes the same relaxation time. r²SCAN usually makes a gap too narrow. HSE06 gives these bands a gap of 0.95 eV.", "The bands have a gap of 0.48 eV, against a gap of 0.51 eV without spin–orbit coupling.", "Within 0.3 eV of their top, the valence bands have maxima at Γ (one valley).", "The sums count the calculated bands' states within 1.2 eV of the band edges, with BoltzTraP2's limit on the Fermi function's argument (fd._FD_XMAX) set to 60. For the second set, our script finds the mean squared velocity at each energy in bins of 0.005 meV, on up to eight randomly shifted k-meshes.", "BoltzTraP2 interpolated the bands from 211 k-points that symmetry leaves distinct, and misses further points near the edges by about 1 meV. The crystal's lattice planes lie up to 10.2 Å apart, so each k-point near a band edge was put on a line of 12 across the zone, at right angles to those planes. As a check, the sums were repeated with lines of half as many, and with a Fourier series that is smoother from one line to the next, each time with other random shifts. That changes the given tables of Seebeck coefficients and conductivities by 5% or less, with a coefficient's size taken as at least 86 μV/K and at most 500. Any that it changes by over 5%, or doesn't give, is null, as is an axis's coefficient wherever its conductivity is. So is any mass or power factor that rests on one, or itself changes by over 10%, or whose best doping isn't settled.", "The values without an axis are for grains of all orientations side by side. It can conduct under 5% as well along b as it does at best, so the coefficient there is of little use, and a few carriers of the other sign can set it."]}, "run_times": {"this_property": ["r²SCAN single point, 2 runs (12 atoms): 14 s (48 k-points) and 19 s (120 k-points) on 4 vCPUs (AMD EPYC).", "r²SCAN single point with band energies (12 atoms, 80 k-points, bands at 99 k-points): 15 s on 16 vCPUs (AMD EPYC).", "r²SCAN single point with band energies (12 atoms, 80 k-points, bands at 8 k-points): 19 s on 4 vCPUs (AMD EPYC).", "r²SCAN+SOC single point with band energies, 3 runs (12 atoms, 81 k-points): from 17 s (bands at 46 k-points) to 74 s (bands at 91 k-points) on 16 vCPUs, summing to 1.9 min.", "r²SCAN+SOC single point with band energies (12 atoms, 81 k-points, bands at 72 k-points): 5.5 min on 4 vCPUs (Intel Xeon).", "BoltzTraP2, band interpolation and Boltzmann transport, 3 runs (12 atoms, 11 bands): from 13 s (211 irreducible k-points) to 14 s (165 irreducible k-points) on 4 vCPUs (AMD EPYC), summing to 40 s.", "BoltzTraP2, band interpolation and search for valleys (12 atoms, 11 bands, 145 irreducible k-points): 3 s on 4 vCPUs (AMD EPYC).", "Together these used 62 vCPU-minutes."]}}